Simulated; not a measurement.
{"formula": "ScNi2Sn", "space_group": "Fm-3m", "property": "plasma frequency and Fermi velocity", "method": {"name": "r²SCAN", "program": "The DFT code and BoltzTraP2 26.3.1", "known_error": "In our tests on 28 metals, its plasma frequencies missed the measured ones by 13% in the median and were mostly too high, most of all in the magnets Fe and FeSn, at 1.7 and 2.6 times the measured."}, "notes": ["BoltzTraP2 interpolated the bands from 120 irreducible k-points. The sums over the Fermi surface are at 300 K, without spin–orbit coupling. The plasma frequency is Drude's, unscreened. All electrons are taken to have one mean free path λ, which isn't calculated. Correlations that make electrons heavier are left out."], "values": {"plasma_frequency_eV": 4.11, "rms_fermi_velocity_1e5_m_per_s": 4.16, "resistivity_times_mean_free_path_1e-16_ohm_m2": 12.7}, "structure": {"cell": {"a": 6.21}, "sites": [["Sc", "4a", 0, 0, 0], ["Ni", "8c", 0.25, 0.25, 0.25], ["Sn", "4b", 0.5, 0.5, 0.5]], "relaxed_in": "r²SCAN", "starting_structure": "a measured one from the Crystallography Open Database"}, "ground_state": {"method": "r²SCAN", "program": "dft", "energy_above_hull_meV_per_atom": 4, "magnetic_order": "none"}, "run_times": {"this_property": ["r²SCAN single point with band energies, 3 runs (4 atoms, 9×9×9 k-mesh): from 3 s (bands at 56 k-points) to 7 s (bands at 120 k-points) on 4 vCPUs, summing to 16 s.", "BoltzTraP2, band interpolation and Boltzmann transport, 2 runs (4 atoms, 4 bands): 3 s (56 irreducible k-points) and 4 s (120 irreducible k-points) on 4 vCPUs (AMD EPYC).", "Together these used 92 vCPU-seconds."]}}